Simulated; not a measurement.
{"formula": "Ca3Zn2Sb4", "space_group": "C2/m", "property": "Mössbauer parameters", "of": {"nucleus": "121Sb"}, "method": {"name": "r²SCAN+rVV10", "program": "dft", "known_error": "In our tests its isomer shifts missed 16 measured ones by 0.5 mm/s on average, and its quadrupole couplings missed 83 measured ones of various elements, three of them Sb's, by 10% in the median."}, "notes": ["The parameters are for atoms at rest. Velocities are for the γ ray of 37.13 keV. The coupling is eQVzz, for the ground level's tabulated quadrupole moment Q of −543 mb (Stone, IAEA, INDC(NDS)-0833, 2021). A site's number counts its element's sites in the structure's order.", "The isomer shift is against InSb, from the density at the nucleus by a straight line that is fitted to the measured shifts of 16 sites. In our tests that line put InSb itself at +0.47 mm/s, and not at zero. How well it ranks similar crystals hasn't been tested.", "Spin–orbit coupling is left out, which can move the gradients at and beside Sb. In our tests it moved some heavy elements' by next to nothing, and Bi's in Bi₂Se₃ by over half.", "Where the asymmetry is near 1, the signs and Vzz's axis say little."], "structure": {"cell": {"a": 13.622, "b": 4.22, "c": 9.536, "beta": 119}, "sites": [["Ca", "2a", 0, 0, 0], ["Ca", "4i", 0.3747, 0, 0.3032], ["Zn", "4i", 0.3058, 0, 0.6397], ["Sb", "4i", 0.0841, 0, 0.39], ["Sb", "4i", 0.3053, 0, 0.9206]], "relaxed_in": "r²SCAN+rVV10", "starting_structure": "a calculated one from the Alexandria database"}, "values": {"sites": {"Sb1": {"isomer_shift_mm_per_s": 0.63, "quadrupole_coupling_mm_per_s": -3.58, "Vzz_1e21_V_per_m2": 8.17, "asymmetry": 0.55, "Vzz_axis": "at 52° to its shortest bond (to Zn)"}, "Sb2": {"isomer_shift_mm_per_s": -0.24, "quadrupole_coupling_mm_per_s": 12.14, "Vzz_1e21_V_per_m2": -27.7, "asymmetry": 0.86, "Vzz_axis": "at 70° to its shortest bond (to Zn)"}}, "mean_isomer_shift_mm_per_s": 0.19}, "ground_state": {"method": "r²SCAN+rVV10", "program": "dft", "energy_above_hull_meV_per_atom": 117, "magnetic_order": "none"}, "notes_on_the_results": {"notes": ["By Löwdin's projections, Sb1's valence shell holds 1.70 s and 4.31 p electrons, of which the p orbital along the axis of Vzz holds 1.38 electrons, and the two across it 1.47 each on average; Sb2's valence shell holds 1.67 s and 3.94 p electrons, of which the p orbital along the axis of Vzz holds 1.50 electrons, and the two across it 1.22 each on average. These counts move charge from anions to cations, so they compare only between sites with like neighbours, and to about 0.03 electron. In our tests such counts followed large changes of a gradient, but not always those of about 10%. In a few test crystals an s electron was worth about −19 mm/s of shift, and a p electron +1.", "The remaining notes are on the crystal's structure and ground state.", "Another structure of this formula, one from Alexandria in space group C2/m too but with its atoms arranged differently, lies 95 meV per atom below the crystal."]}, "run_times": {"this_property": ["r²SCAN+rVV10 single point with electric field gradients, 2 runs (9 atoms): 36 s (800 k-points) and 55 s (1,701 k-points) on 16 vCPUs (Intel Xeon).", "r²SCAN+rVV10 single point (9 atoms, 400 k-points): 41 s on 16 vCPUs (Intel Xeon).", "Together these used 35 vCPU-minutes."]}}